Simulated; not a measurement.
{"material": "amorphous SiO₂/largely crystalline HfO₂ with an oxide layer of 75% Sm and 25% Rb", "family": "dipole layers between amorphous silica and largely crystalline hafnia", "design": {"dopant": "Rb", "codopant": "Sm", "share": 75}, "added_cations_1e14_per_cm2": {"Rb": 1.81, "Sm": 5.44}, "method": "Learned potentials made this structure. NEP89 quenched the two films, and PET-MAD relaxed them, and then, with every mass set to 25 u, melted the middle of the stack at 5000 K, held it at 3200 K for 4.5 ps, cooled it to 1400 K in 9 ps and then to 100 K, and relaxed it. r²SCAN in our DFT code at 500 eV (PAW, Γ point, dipole correction) then relaxed it for up to 12 steps, towards 0.12 eV/Å. Atoms tagged 0 stayed where the potentials put them, and those tagged 2 moved as one body. The undoped stacks' and crystalline oxides' values were calculated beforehand in our DFT code, with the same PAW files. A threshold shift is the vacuum step of a blank, which is the same stack with a layer of HfO₂, less this stack's. The learned potential is poor for open 4f shells, so it melted Y in place of Sm, and only the DFT relaxation tells the two apart. There Sm is trivalent, with its 4f electrons held in the core, so their levels are left out of the gap.", "check_against_measurements": "This method missed its check: for six elements, differences between mean shifts were 0.32 V off, where 0.25 was allowed and predicting no change gives 0.44. That supports a large change's direction, and not its size. The other quantities are unchecked. No measured shift was compared for Rb. No measured shift was compared for Sm.", "limits": "There is no silicon channel, gate metal or fixed charge, and the layer was put at the interface by hand. The potentials have no explicit long-range electrostatics. PET-MAD's energies favour large dipoles more than r²SCAN's do, so it probably exaggerates differences between layers. The slab's free faces can set its gap. The melt's height is fixed by an assumed volume for each oxide, which the added thickness mostly repeats.", "note": "This is one small glass. Its step scatters from glass to glass by 0.6 to 1.2 V, depending on the layer, so only the mean of many is a prediction. A state's shares are as our DFT code divides it among the atoms, and another division would give other shares.", "caution": "Some of these results are doubtful; see the notes after them.", "zero_of_the_shifts": "The blank only adds HfO₂ to HfO₂, which should shift nothing, yet its vacuum step lies 0.26 ± 0.05 V from that of the stack with no layer, for an unknown cause. So the zero of these shifts is unsure by about that much, and those from the blank were mostly more negative than the measured ones.", "threshold_shift_of_all_cells_V": {"mean": -0.799, "standard_error": 0.088, "cells": 126, "mean_from_the_stack_with_no_layer": -0.53}, "r2SCAN": {"vacuum_step_hafnia_less_silica_eV": -1.394, "slab_gap_eV": 4.587, "highest_filled_state_shares": {"Si": 0.0, "O": 0.95, "Hf": 0.05, "Rb": 0.0, "Sm": 0.0}, "lowest_empty_state_shares": {"Si": 0.0, "O": 0.39, "Hf": 0.61, "Rb": 0.0, "Sm": 0.0}, "threshold_shift_V": -0.911, "largest_force_left_eV_per_angstrom": 0.074, "dopants": {"Rb": {"effective_coordination_number": 7.61, "oxygen_bond_angstrom": 3.094, "share_of_its_oxygens_on_Si": 0.82, "share_of_its_oxygens_on_Hf": 0.29}, "Sm": {"effective_coordination_number": 5.14, "oxygen_bond_angstrom": 2.314, "share_of_its_oxygens_on_Si": 0.68, "share_of_its_oxygens_on_Hf": 0.41}}, "Si_O_Si_bridges": 41, "oxygens_on_one_Si": 14, "O_O_bonds": 0}, "structure_from_the_learned_potentials": {"cell_angstrom": [10.5, 10.5, 30.0], "elements": "Si O Si Si Si O O Si O O Si O O O O O Si O Si O O O O Si O Si Si O O O O Si O O O Si Si Si O O O Si Si Si Si O Si O O O O O O Si O O Si O O O O O O O O O Si O O Si O O Hf Hf O O O O Hf O Hf O O O O O O O Hf O O O O Hf Hf O O O Hf Hf O O Hf Hf O O O Hf O O O O O O O Hf Hf O Hf O O O O O O O O Hf O Hf O Hf Hf O O Hf O Hf O Hf O Hf Hf O O O Rb O Sm O O Sm O O Sm Sm Sm O O O Sm Rb", "tags": "000101000001100001110101011000110100001110110110101011000011010011101011212221211122111211212222122122212211221122212211112211121211211221221111111111111111111111", "positions_angstrom": [[4.517, 4.554, 6.485], [3.075, 4.313, 7.178], [4.161, 9.939, 6.502], [9.294, 5.99, 14.019], [8.043, 7.101, 6.568], [4.128, 0.923, 10.529], [4.951, 3.144, 5.828], [3.866, 0.668, 8.983], [1.1, 3.578, 8.845], [8.564, 9.489, 8.933], [5.426, 1.963, 6.845], [7.574, 10.162, 11.253], [7.898, 2.888, 12.823], [9.339, 2.092, 8.573], [1.422, 2.11, 6.738], [8.844, 5.83, 5.971], [1.598, 0.598, 7.318], [10.378, 6.069, 15.22], [4.046, 0.603, 12.116], [7.924, 7.612, 10.593], [9.036, 8.365, 6.63], [5.085, 4.243, 14.72], [6.899, 2.22, 7.411], [2.178, 9.356, 16.217], [2.257, 0.732, 8.797], [6.846, 6.608, 11.181], [8.522, 9.122, 10.518], [7.51, 6.721, 8.065], [4.508, 1.939, 8.199], [8.569, 0.456, 6.676], [9.181, 7.353, 13.18], [10.171, 8.63, 12.896], [5.689, 4.797, 7.592], [3.854, 7.63, 13.781], [2.621, 10.382, 6.282], [6.006, 6.187, 8.364], [9.541, 4.578, 6.687], [8.461, 1.982, 7.192], [5.93, 9.335, 14.234], [5.82, 6.114, 9.976], [9.962, 9.04, 11.326], [9.264, 9.726, 7.466], [4.2, 3.232, 15.608], [2.281, 7.271, 14.084], [1.624, 3.633, 7.292], [9.642, 9.818, 13.881], [2.036, 1.335, 14.24], [5.227, 0.574, 6.03], [9.75, 4.747, 13.047], [0.638, 4.596, 6.427], [1.209, 8.118, 13.168], [5.017, 7.252, 7.643], [7.4, 4.238, 17.042], [5.08, 8.468, 13.143], [9.304, 4.631, 8.32], [4.519, 5.859, 5.494], [5.155, 7.275, 6.017], [0.322, 10.137, 7.511], [7.94, 5.573, 14.81], [0.578, 1.88, 14.698], [6.736, 7.377, 5.633], [0.697, 9.596, 16.917], [4.384, 8.617, 5.595], [4.37, 9.854, 8.141], [0.015, 4.145, 17.077], [9.565, 3.582, 10.747], [8.664, 4.06, 12.023], [8.979, 3.137, 6.17], [2.129, 7.856, 15.612], [10.008, 3.449, 9.205], [2.549, 1.022, 12.71], [9.347, 10.19, 19.354], [3.743, 2.914, 22.986], [1.998, 6.45, 20.345], [8.986, 1.503, 22.501], [3.745, 1.541, 24.46], [1.996, 4.032, 22.684], [5.558, 10.429, 18.596], [0.244, 2.917, 22.981], [7.644, 1.229, 15.165], [5.516, 1.318, 20.295], [5.454, 2.679, 18.836], [5.491, 1.503, 22.5], [3.741, 6.801, 24.431], [2.01, 2.58, 18.838], [0.218, 7.9, 20.748], [7.18, 0.142, 20.496], [1.998, 9.288, 22.672], [5.477, 6.518, 20.321], [9.07, 7.604, 18.573], [7.243, 4.362, 24.504], [0.244, 2.356, 20.777], [3.74, 4.359, 24.506], [0.246, 8.172, 22.952], [5.491, 5.51, 24.07], [8.992, 4.029, 22.689], [8.905, 2.538, 18.832], [3.749, 9.598, 24.49], [8.996, 0.247, 24.078], [0.313, 8.884, 18.904], [5.491, 4.029, 22.694], [0.245, 4.362, 24.499], [7.246, 8.168, 22.956], [3.705, 3.98, 18.985], [0.242, 6.801, 24.424], [5.489, 6.756, 22.478], [3.76, 2.702, 20.794], [8.979, 6.477, 20.39], [5.5, 9.286, 22.675], [1.996, 6.761, 22.474], [5.524, 7.962, 18.861], [5.412, 5.194, 18.721], [7.24, 1.544, 24.462], [0.248, 9.599, 24.49], [0.245, 1.543, 24.451], [8.86, 1.361, 20.39], [3.747, 8.169, 22.954], [7.24, 6.802, 24.433], [7.134, 3.933, 19.028], [3.747, 7.911, 20.814], [2.104, 7.79, 18.789], [7.212, 2.659, 20.827], [8.987, 6.758, 22.475], [7.25, 9.598, 24.495], [7.174, 5.385, 20.554], [3.74, 5.377, 20.555], [1.7, 10.226, 19.455], [1.995, 5.51, 24.063], [3.867, 0.166, 20.534], [7.241, 2.915, 22.987], [0.255, 5.305, 20.634], [7.31, 9.221, 19.031], [8.993, 5.509, 24.065], [1.949, 5.084, 18.819], [7.363, 7.918, 20.744], [5.498, 0.247, 24.079], [1.999, 1.505, 22.499], [0.27, 3.848, 19.071], [8.996, 9.286, 22.673], [1.999, 0.247, 24.076], [5.207, 2.06, 16.034], [2.147, 1.393, 20.411], [3.764, 9.176, 19.156], [8.988, 5.032, 18.966], [5.952, 7.318, 12.339], [2.379, 10.479, 15.055], [4.093, 4.315, 12.114], [3.38, 4.002, 16.784], [7.054, 3.446, 15.061], [4.345, 9.507, 12.141], [7.552, 5.218, 11.669], [7.222, 0.703, 13.008], [5.189, 1.438, 12.861], [3.533, 9.52, 17.101], [9.477, 0.267, 15.781], [8.984, 5.76, 16.915], [1.278, 4.219, 15.364], [7.755, 9.704, 17.078], [2.231, 5.675, 14.031], [2.952, 2.659, 14.664], [5.865, 0.028, 16.273], [4.893, 6.572, 16.307]]}, "structure_after_r2SCAN": {"cell_angstrom": [10.5, 10.5, 30.0], "elements": "Si O Si Si Si O O Si O O Si O O O O O Si O Si O O O O Si O Si Si O O O O Si O O O Si Si Si O O O Si Si Si Si O Si O O O O O O Si O O Si O O O O O O O O O Si O O Si O O Hf Hf O O O O Hf O Hf O O O O O O O Hf O O O O Hf Hf O O O Hf Hf O O Hf Hf O O O Hf O O O O O O O Hf Hf O Hf O O O O O O O O Hf O Hf O Hf Hf O O Hf O Hf O Hf O Hf Hf O O O Rb O Sm O O Sm O O Sm Sm Sm O O O Sm Rb", "tags": "000101000001100001110101011000110100001110110110101011000011010011101011212221211122111211212222122122212211221122212211112211121211211221221111111111111111111111", "positions_angstrom": [[4.517, 4.554, 6.485], [3.075, 4.313, 7.178], [4.161, 9.939, 6.502], [9.405, 5.93, 14.008], [8.043, 7.101, 6.568], [4.159, 0.885, 10.526], [4.951, 3.144, 5.828], [3.866, 0.668, 8.983], [1.1, 3.578, 8.845], [8.564, 9.489, 8.933], [5.426, 1.963, 6.845], [7.571, 9.866, 11.261], [8.014, 2.756, 12.789], [9.339, 2.092, 8.573], [1.422, 2.11, 6.738], [8.844, 5.83, 5.971], [1.598, 0.598, 7.318], [10.53, 6.037, 15.163], [4.168, 0.502, 12.1], [8.13, 7.406, 10.504], [9.036, 8.365, 6.63], [5.198, 4.136, 14.715], [6.899, 2.22, 7.411], [2.415, 9.144, 16.231], [2.257, 0.732, 8.797], [6.983, 6.503, 11.138], [8.602, 8.963, 10.475], [7.51, 6.721, 8.065], [4.508, 1.939, 8.199], [8.569, 0.456, 6.676], [9.334, 7.233, 13.076], [10.303, 8.524, 12.811], [5.689, 4.797, 7.592], [3.986, 7.482, 13.62], [2.621, 10.382, 6.282], [6.006, 6.187, 8.364], [9.541, 4.578, 6.687], [8.461, 1.982, 7.192], [6.031, 9.182, 14.226], [5.883, 6.071, 9.974], [10.068, 8.957, 11.246], [9.264, 9.726, 7.466], [4.364, 3.104, 15.627], [2.424, 7.156, 13.97], [1.624, 3.633, 7.292], [9.764, 9.689, 13.811], [2.221, 1.158, 14.274], [5.227, 0.574, 6.03], [9.81, 4.62, 13.098], [0.638, 4.596, 6.427], [1.35, 8.047, 13.095], [5.017, 7.252, 7.643], [7.633, 4.145, 17.092], [5.226, 8.358, 13.076], [9.304, 4.631, 8.32], [4.519, 5.859, 5.494], [5.155, 7.275, 6.017], [0.322, 10.137, 7.511], [8.052, 5.579, 14.817], [0.76, 1.708, 14.703], [6.736, 7.377, 5.633], [0.958, 9.34, 16.968], [4.384, 8.617, 5.595], [4.37, 9.854, 8.141], [0.246, 4.114, 17.116], [9.65, 3.547, 10.757], [8.741, 3.967, 12.036], [8.979, 3.137, 6.17], [2.361, 7.688, 15.528], [10.008, 3.449, 9.205], [2.673, 0.833, 12.739], [9.628, 10.093, 19.369], [4.015, 2.775, 23.024], [2.264, 6.306, 20.393], [9.259, 1.364, 22.539], [4.018, 1.402, 24.498], [2.268, 3.893, 22.722], [5.779, 10.28, 18.678], [0.517, 2.778, 23.02], [7.826, 1.072, 15.229], [5.774, 1.182, 20.341], [5.718, 2.535, 18.876], [5.764, 1.364, 22.538], [4.013, 6.662, 24.469], [2.263, 2.44, 18.86], [0.49, 7.772, 20.804], [7.456, 0.024, 20.523], [2.27, 9.149, 22.71], [5.731, 6.379, 20.353], [9.311, 7.51, 18.674], [7.516, 4.223, 24.543], [0.506, 2.24, 20.811], [4.012, 4.22, 24.544], [0.519, 8.033, 22.99], [5.764, 5.371, 24.108], [9.264, 3.89, 22.728], [9.163, 2.408, 18.843], [4.022, 9.459, 24.528], [9.269, 0.108, 24.116], [0.582, 8.76, 18.98], [5.764, 3.89, 22.732], [0.518, 4.223, 24.537], [7.519, 8.029, 22.994], [3.962, 3.846, 19.014], [0.515, 6.662, 24.462], [5.761, 6.618, 22.516], [4.017, 2.57, 20.824], [9.236, 6.343, 20.448], [5.773, 9.147, 22.713], [2.268, 6.622, 22.512], [5.795, 7.815, 18.887], [5.657, 5.063, 18.747], [7.513, 1.405, 24.5], [0.52, 9.46, 24.528], [0.518, 1.404, 24.489], [9.132, 1.249, 20.415], [4.02, 8.03, 22.992], [7.513, 6.663, 24.471], [7.39, 3.806, 19.07], [4.021, 7.777, 20.849], [2.359, 7.644, 18.846], [7.485, 2.531, 20.861], [9.26, 6.619, 22.513], [7.522, 9.46, 24.534], [7.421, 5.256, 20.596], [4.006, 5.234, 20.599], [1.978, 10.099, 19.481], [2.267, 5.371, 24.101], [4.118, 0.037, 20.592], [7.513, 2.776, 23.025], [0.517, 5.174, 20.676], [7.561, 9.076, 19.097], [9.266, 5.37, 24.103], [2.213, 4.952, 18.87], [7.617, 7.788, 20.799], [5.771, 0.108, 24.117], [2.272, 1.366, 22.537], [0.525, 3.743, 19.093], [9.268, 9.148, 22.711], [2.271, 0.108, 24.114], [5.403, 1.974, 16.07], [2.406, 1.273, 20.444], [4.011, 9.043, 19.217], [9.237, 4.902, 19.035], [6.154, 7.251, 12.304], [2.576, 10.322, 15.115], [4.286, 4.265, 12.085], [3.57, 3.876, 16.81], [7.231, 3.335, 15.077], [4.534, 9.421, 12.068], [7.61, 5.09, 11.66], [7.367, 0.535, 13.016], [5.292, 1.35, 12.852], [3.768, 9.289, 17.12], [9.694, 0.077, 15.829], [9.165, 5.786, 16.96], [1.418, 4.09, 15.281], [7.961, 9.482, 17.124], [2.331, 5.568, 13.864], [3.145, 2.462, 14.7], [6.013, -0.143, 16.318], [5.092, 6.456, 16.267]]}, "notes_on_the_results": {"known_limit": "Where our DFT code holds a lanthanide's 4f shell in the core, it uses pslibrary's PAW files with an added f projector. That projector was set by agreement with VASP, so a repeat in VASP isn't wholly independent. "}, "run_times": ["melt and quench of 2 cells with the learned potential PET-MAD, 64 runs (162 atoms): 2,104 to 6,999 s each on 4 vCPUs (AMD EPYC, Intel Xeon).", "r²SCAN relaxation in our DFT code, 127 runs (162 atoms): 196 to 1,359 s each on 16 vCPUs (AMD EPYC, Intel Xeon).", "HSE06 single point in our DFT code, 4 runs (162 atoms): 490 to 1,117 s each on 16 vCPUs (AMD EPYC, Intel Xeon)."]}